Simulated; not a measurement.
{"material": "amorphous SiO₂/largely crystalline HfO₂ with an oxide layer of 75% Ti and 25% Sr", "family": "dipole layers between amorphous silica and largely crystalline hafnia", "design": {"dopant": "Ti", "codopant": "Sr", "share": 25}, "added_cations_1e14_per_cm2": {"Sr": 1.81, "Ti": 5.44}, "method": "Learned potentials made this structure. NEP89 quenched the two films, and PET-MAD relaxed them, and then, with every mass set to 25 u, melted the middle of the stack at 5000 K, held it at 3200 K for 4.5 ps, cooled it to 1400 K in 9 ps and then to 100 K, and relaxed it. r²SCAN at 500 eV (PAW, Γ point, dipole correction) then relaxed it for up to 12 steps, towards 0.12 eV/Å. Atoms tagged 0 stayed where the potentials put them, and those tagged 2 moved as one body. The undoped stacks' and crystalline oxides' values were calculated beforehand in the DFT code, with the same PAW files. A threshold shift is the vacuum step of a blank, which is the same stack with a layer of HfO₂, less this stack's.", "check_against_measurements": "This method missed its check: for six elements, differences between mean shifts were 0.32 V off, where 0.25 was allowed and predicting no change gives 0.44. That supports a large change's direction, and not its size. The other quantities are unchecked. Measured with Sr alone, in other stacks: the most negative of five caps of unknown dose (Kirsch et al., Applied Physics Letters, 2008), whose shifts were 0.25 to 0.6 V in size (Sivasubramani et al., VLSI Symposium 2007). Measured with Ti alone, in other stacks: about +0.25 V for 1 nm of its oxide (Maeng et al., Applied Physics Letters 96, 082905, 2010).", "limits": "There is no silicon channel, gate metal or fixed charge, and the layer was put at the interface by hand. The potentials have no explicit long-range electrostatics. PET-MAD's energies favour large dipoles more than r²SCAN's do, so it probably exaggerates differences between layers. The slab's free faces can set its gap. The melt's height is fixed by an assumed volume for each oxide, which the added thickness mostly repeats.", "note": "This is one small glass. Its step scatters from glass to glass by 0.6 to 1.2 V, depending on the layer, so only the mean of many is a prediction. A state's shares are as the DFT code divides it among the atoms, and another division would give other shares.", "zero_of_the_shifts": "The blank only adds HfO₂ to HfO₂, which should shift nothing, yet its vacuum step lies 0.26 ± 0.05 V from that of the stack with no layer, for an unknown cause. So the zero of these shifts is unsure by about that much, and those from the blank were mostly more negative than the measured ones.", "threshold_shift_of_all_cells_V": {"mean": -0.443, "standard_error": 0.079, "cells": 128, "mean_from_the_stack_with_no_layer": -0.178}, "r2SCAN": {"vacuum_step_hafnia_less_silica_eV": -1.443, "slab_gap_eV": 3.358, "highest_filled_state_shares": {"O": 0.92, "Si": 0.01, "Hf": 0.01, "Ti": 0.02, "Sr": 0.04}, "lowest_empty_state_shares": {"O": 0.19, "Si": 0.02, "Hf": 0.0, "Ti": 0.78, "Sr": 0.0}, "threshold_shift_V": -0.247, "largest_force_left_eV_per_angstrom": 0.587, "dopants": {"Sr": {"effective_coordination_number": 5.34, "oxygen_bond_angstrom": 2.487, "share_of_its_oxygens_on_Si": 0.3, "share_of_its_oxygens_on_Hf": 0.5}, "Ti": {"effective_coordination_number": 3.76, "oxygen_bond_angstrom": 1.831, "share_of_its_oxygens_on_Si": 0.43, "share_of_its_oxygens_on_Hf": 0.43}}, "Si_O_Si_bridges": 43, "oxygens_on_one_Si": 11, "O_O_bonds": 0}, "structure_from_the_learned_potentials": {"cell_angstrom": [10.5, 10.5, 29.0], "elements": "O O O O O O O O O Si O O Si Si O Si Si Si O O O O O O O Si O O O O O Si O O O O O O O O O O Si Si Si O Si O O O Si O O O Si Si O O Si Si Si O Si O Si Si O O Si O Si Si O Hf O O O O O O O Hf Hf O O O Hf Hf O Hf O O O Hf Hf O Hf O O O Hf O O O O O O Hf O O O O Hf O O Hf O Hf Hf O O O O Hf O Hf O O O O O Hf O Hf Hf O Hf Hf O Hf O Hf O O Ti O O Ti O O Ti O Ti Ti O O O O Sr Ti O O Sr O O O", "tags": "1001000100101011101011011101100011011110001100100000001011101111101100002221211212211121211222111111121212112122211111221221121112222212212221221111111111111111111111", "positions_angstrom": [[10.121, 3.759, 14.346], [7.977, 2.748, 6.91], [0.426, 9.484, 7.492], [2.402, 0.164, 11.704], [2.584, 2.646, 5.783], [4.185, 0.449, 6.244], [9.515, 9.741, 5.306], [1.84, 5.975, 10.006], [2.039, 4.202, 7.809], [7.746, 1.691, 8.106], [1.51, 2.475, 12.793], [6.371, 1.012, 7.649], [3.356, 1.844, 9.025], [0.568, 9.525, 5.866], [5.351, 4.379, 13.142], [5.071, 4.315, 9.121], [2.177, 6.394, 11.561], [9.56, 9.828, 8.28], [6.709, 9.809, 10.178], [1.297, 8.131, 5.369], [8.497, 6.204, 10.149], [4.372, 3.0, 8.401], [8.597, 4.931, 5.669], [8.168, 8.283, 11.8], [7.631, 2.188, 9.657], [9.396, 3.582, 15.945], [0.085, 3.268, 6.281], [6.377, 6.32, 11.623], [3.705, 5.976, 11.939], [8.351, 9.051, 7.525], [9.152, 0.88, 8.11], [5.559, 10.349, 6.902], [4.105, 2.108, 12.384], [8.795, 5.766, 12.684], [2.138, 6.81, 7.544], [2.497, 2.38, 10.294], [9.417, 9.406, 9.828], [6.743, 2.44, 12.12], [4.435, 3.766, 18.026], [9.245, 4.48, 8.253], [2.243, 1.184, 7.935], [7.773, 6.522, 7.62], [7.967, 6.667, 11.619], [3.218, 9.277, 11.981], [9.147, 3.828, 6.744], [1.614, 5.299, 5.486], [5.292, 3.138, 12.046], [8.038, 7.598, 5.283], [1.598, 0.23, 5.533], [6.657, 4.666, 8.879], [1.607, 3.85, 6.291], [4.051, 5.562, 8.802], [10.165, 6.702, 6.649], [6.602, 9.758, 5.762], [8.08, 2.092, 11.233], [1.216, 6.734, 6.209], [1.068, 5.544, 12.39], [4.283, 8.959, 10.755], [5.154, 9.81, 9.69], [2.69, 1.112, 6.366], [5.156, 5.954, 12.623], [2.171, 8.004, 11.907], [8.172, 9.619, 10.871], [4.407, 0.754, 9.628], [2.581, 1.782, 11.821], [8.066, 5.465, 8.8], [5.018, 3.903, 10.678], [8.454, 0.539, 11.623], [8.619, 6.443, 6.247], [5.19, 9.317, 8.134], [2.451, 5.576, 8.557], [8.099, 9.102, 5.913], [5.524, 3.899, 21.9], [4.054, 7.399, 23.287], [2.758, 2.152, 23.662], [4.182, 5.625, 19.777], [5.201, 9.149, 23.713], [6.907, 5.643, 20.042], [7.285, 6.939, 17.851], [8.054, 3.9, 21.71], [9.625, 0.366, 17.921], [6.64, 5.649, 22.19], [1.39, 2.152, 22.187], [1.664, 2.155, 20.038], [8.329, 7.996, 15.443], [9.736, 7.431, 18.095], [1.391, 9.151, 22.185], [0.436, 5.582, 18.396], [10.452, 2.149, 23.714], [2.999, 0.443, 19.605], [0.34, 2.577, 16.248], [2.759, 9.154, 23.66], [2.758, 5.655, 23.661], [4.054, 0.399, 23.29], [8.276, 3.897, 19.545], [1.632, 0.457, 18.129], [3.064, 3.878, 19.606], [0.237, 6.067, 16.28], [4.204, 2.136, 19.965], [6.884, 3.804, 18.086], [5.501, 9.32, 18.223], [2.804, 7.401, 21.702], [4.16, 9.216, 19.77], [5.199, 5.648, 23.712], [8.424, 4.993, 15.764], [8.008, 5.652, 23.666], [4.377, 0.52, 18.007], [5.605, 2.135, 18.516], [0.274, 3.902, 21.9], [6.871, 9.039, 19.859], [0.275, 7.401, 21.9], [10.452, 9.151, 23.713], [9.305, 7.4, 23.292], [9.4, 9.184, 19.83], [9.45, 5.576, 19.791], [5.637, 5.556, 18.299], [4.63, 7.43, 18.078], [0.362, 9.28, 18.344], [4.053, 3.898, 23.29], [8.054, 0.401, 21.708], [1.656, 9.109, 19.988], [8.01, 2.152, 23.667], [8.056, 7.4, 21.708], [0.424, 2.14, 18.262], [1.679, 5.727, 20.05], [6.641, 2.151, 22.192], [1.848, 7.293, 17.989], [5.115, 9.111, 16.105], [5.328, 6.943, 13.875], [2.804, 0.401, 21.704], [5.526, 0.401, 21.9], [9.307, 0.399, 23.291], [0.275, 0.401, 21.896], [1.389, 5.652, 22.186], [3.145, 7.402, 19.607], [5.201, 2.15, 23.717], [6.642, 9.15, 22.19], [8.288, 0.389, 19.532], [5.528, 7.4, 21.899], [9.304, 3.9, 23.294], [8.01, 9.153, 23.665], [8.29, 7.378, 19.603], [2.801, 3.901, 21.706], [10.451, 5.651, 23.715], [1.039, 1.795, 14.561], [6.917, 2.121, 20.07], [9.603, 3.978, 17.778], [10.09, 4.448, 12.688], [9.244, 3.154, 11.611], [2.688, 1.005, 15.062], [1.44, 7.427, 16.151], [4.01, 9.539, 13.38], [8.696, 6.714, 16.451], [4.262, 0.092, 14.933], [10.407, 0.6, 14.304], [3.023, 7.196, 15.314], [6.904, 0.432, 18.027], [8.276, 2.432, 15.848], [6.307, 3.615, 15.304], [4.792, 7.281, 15.572], [1.631, 3.921, 18.198], [5.582, 1.201, 15.025], [8.396, 0.081, 15.509], [9.419, 2.181, 19.675], [5.404, 5.723, 16.264], [0.653, 8.98, 16.305]]}, "structure_after_r2SCAN": {"cell_angstrom": [10.5, 10.5, 29.0], "elements": "O O O O O O O O O Si O O Si Si O Si Si Si O O O O O O O Si O O O O O Si O O O O O O O O O O Si Si Si O Si O O O Si O O O Si Si O O Si Si Si O Si O Si Si O O Si O Si Si O Hf O O O O O O O Hf Hf O O O Hf Hf O Hf O O O Hf Hf O Hf O O O Hf O O O O O O Hf O O O O Hf O O Hf O Hf Hf O O O O Hf O Hf O O O O O Hf O Hf Hf O Hf Hf O Hf O Hf O O Ti O O Ti O O Ti O Ti Ti O O O O Sr Ti O O Sr O O O", "tags": "1001000100101011101011011101100011011110001100100000001011101111101100002221211212211121211222111111121212112122211111221221121112222212212221221111111111111111111111", "positions_angstrom": [[9.827, 3.372, 14.206], [7.977, 2.748, 6.91], [0.426, 9.484, 7.492], [2.352, 0.058, 11.627], [2.584, 2.646, 5.783], [4.185, 0.449, 6.244], [9.515, 9.741, 5.306], [1.756, 5.905, 9.979], [2.039, 4.202, 7.809], [7.746, 1.691, 8.106], [1.43, 2.273, 12.79], [6.371, 1.012, 7.649], [3.358, 1.831, 9.017], [0.568, 9.525, 5.866], [5.299, 4.272, 13.025], [5.066, 4.295, 9.058], [2.089, 6.269, 11.544], [9.56, 9.828, 8.28], [6.684, 9.744, 10.178], [1.297, 8.131, 5.369], [8.453, 6.192, 10.169], [4.348, 2.983, 8.343], [8.597, 4.931, 5.669], [8.134, 8.246, 11.826], [7.57, 2.168, 9.643], [8.861, 2.965, 15.598], [0.085, 3.268, 6.281], [6.307, 6.303, 11.653], [3.617, 5.808, 11.818], [8.351, 9.051, 7.525], [9.152, 0.88, 8.11], [5.559, 10.349, 6.902], [4.032, 2.04, 12.378], [8.729, 5.705, 12.689], [2.138, 6.81, 7.544], [2.476, 2.335, 10.288], [9.403, 9.358, 9.816], [6.628, 2.278, 12.074], [3.755, 3.129, 17.722], [9.245, 4.48, 8.253], [2.243, 1.184, 7.935], [7.773, 6.522, 7.62], [7.898, 6.626, 11.637], [3.138, 9.175, 11.973], [9.147, 3.828, 6.744], [1.614, 5.299, 5.486], [5.215, 3.044, 11.94], [8.038, 7.598, 5.283], [1.598, 0.23, 5.533], [6.657, 4.666, 8.879], [1.607, 3.85, 6.291], [4.051, 5.562, 8.802], [10.165, 6.702, 6.649], [6.602, 9.758, 5.762], [7.995, 2.019, 11.205], [1.216, 6.734, 6.209], [0.984, 5.4, 12.381], [4.263, 8.928, 10.78], [5.126, 9.781, 9.7], [2.69, 1.112, 6.366], [5.04, 5.835, 12.555], [2.12, 7.881, 11.881], [8.154, 9.558, 10.848], [4.408, 0.744, 9.634], [2.524, 1.668, 11.785], [8.066, 5.465, 8.8], [4.989, 3.805, 10.584], [8.419, 0.488, 11.586], [8.619, 6.443, 6.247], [5.19, 9.317, 8.134], [2.451, 5.576, 8.557], [8.099, 9.102, 5.913], [4.834, 3.176, 21.576], [3.365, 6.676, 22.963], [2.069, 1.429, 23.338], [3.495, 4.932, 19.48], [4.511, 8.426, 23.388], [6.222, 4.928, 19.697], [6.58, 6.364, 17.541], [7.364, 3.177, 21.386], [8.957, -0.319, 17.623], [5.951, 4.926, 21.866], [0.7, 1.429, 21.863], [0.982, 1.443, 19.723], [7.793, 7.411, 15.133], [9.062, 6.731, 17.791], [0.702, 8.428, 21.861], [-0.228, 4.887, 18.067], [9.762, 1.426, 23.39], [2.329, -0.288, 19.282], [-0.257, 1.815, 15.945], [2.07, 8.431, 23.336], [2.068, 4.932, 23.337], [3.364, -0.324, 22.966], [7.56, 3.176, 19.204], [0.949, -0.266, 17.835], [2.405, 3.156, 19.281], [-0.379, 5.432, 15.97], [3.51, 1.39, 19.517], [6.23, 3.127, 17.691], [4.882, 8.566, 18.031], [2.115, 6.678, 21.378], [3.489, 8.488, 19.522], [4.509, 4.925, 23.388], [7.845, 4.38, 15.434], [7.319, 4.929, 23.342], [3.645, -0.307, 17.651], [4.915, 1.4, 17.972], [-0.416, 3.178, 21.576], [6.2, 8.293, 19.635], [-0.414, 6.678, 21.575], [9.763, 8.428, 23.388], [8.615, 6.677, 22.968], [8.715, 8.486, 19.512], [8.764, 4.849, 19.432], [4.94, 4.849, 17.995], [3.92, 6.728, 17.746], [-0.324, 8.578, 18.056], [3.363, 3.175, 22.966], [7.365, -0.322, 21.384], [0.968, 8.378, 19.682], [7.321, 1.429, 23.343], [7.366, 6.676, 21.384], [-0.237, 1.426, 17.959], [0.984, 5.047, 19.722], [5.952, 1.428, 21.868], [1.171, 6.633, 17.667], [4.614, 8.507, 15.945], [4.991, 6.768, 13.844], [2.114, -0.322, 21.38], [4.836, -0.322, 21.576], [8.617, -0.324, 22.967], [-0.414, -0.322, 21.572], [0.7, 4.929, 21.862], [2.447, 6.695, 19.302], [4.511, 1.426, 23.393], [5.952, 8.427, 21.866], [7.617, -0.275, 19.233], [4.838, 6.676, 21.575], [8.614, 3.177, 22.97], [7.32, 8.43, 23.341], [7.625, 6.67, 19.293], [2.112, 3.178, 21.382], [9.762, 4.928, 23.391], [0.699, 1.342, 14.324], [6.229, 1.446, 19.689], [8.965, 3.277, 17.386], [9.95, 4.329, 12.666], [9.133, 3.123, 11.528], [2.179, 0.445, 15.103], [0.802, 6.802, 15.825], [3.823, 9.439, 13.432], [8.041, 6.104, 16.146], [3.754, -0.362, 15.192], [10.242, 0.108, 13.736], [2.43, 6.657, 15.033], [6.226, -0.338, 17.806], [7.789, 1.809, 15.276], [5.808, 3.05, 15.058], [4.181, 6.714, 15.459], [0.966, 3.223, 17.894], [4.838, 0.96, 15.714], [8.391, -0.578, 15.132], [8.751, 1.515, 19.346], [4.772, 5.075, 15.967], [-0.041, 8.34, 15.99]]}, "run_times": ["melt and quench of 2 cells with the learned potential PET-MAD, 64 runs (166 atoms): 2,059 to 6,243 s each on 4 vCPUs (AMD EPYC, Intel Xeon).", "r²SCAN relaxation, 128 runs (166 atoms): 95 to 902 s each on 16 vCPUs (AMD EPYC, Intel Xeon).", "HSE06 single point, 4 runs (166 atoms): 474 to 616 s each on 16 vCPUs (AMD EPYC)."]}